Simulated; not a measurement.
{"formula": "SrPb2PuO6", "space_group": "C2/m", "property": "effective masses", "method": {"name": "r²SCAN without spin–orbit coupling or phonons, as the bare bands' conductivity masses, averaged over each edge's carriers at 300 K", "program": "The DFT code and BoltzTraP2 26.3.1"}, "notes": ["A carrier's mass is the harmonic mean over directions.", "The distance to the next band is the least at one k-point, among the states within 0.1 eV of the edge.", "A density-of-states mass is that of one band with both spins which would hold as many carriers.", "The moments are held in their order, which a real crystal may have lost at 300 K. Another order, even of nearly the same energy, can halve or double a heavy mass.", "Values are capped at 50 mₑ. A heavier mass is only rough, and the interpolation's noise can make it far too light.", "In reality an actinide's 5f bands are much changed by spin–orbit coupling and by correlation, which are left out, so the figures for any edge that is made of them are only a rough guide.", "Coordinates of k are in the reciprocal axes of the conventional cell.", "The remaining notes are on the crystal's structure and ground state.", "A partly filled 5f shell has several states in r²SCAN, and a calculation can end in one that is up to 0.1 eV per atom above the lowest, with another gap and another ranking of the magnetic orders.", "r²SCAN puts the filled 5f levels of plutonium too high and the empty ones too low, so the real gap may be much wider than r²SCAN's, as it was by 1.5 to 2 eV in our tests of three dioxides.", "r²SCAN can choose the wrong magnetic order, or give one to a crystal that really has none."], "caution": "Some of these results are doubtful; see the notes after them.", "structure": {"cell": {"a": 10.511, "b": 6.014, "c": 6.609, "beta": 124.97}, "sites": [["Sr", "2a", 0, 0, 0], ["Pb", "4i", 0.2437, 0, 0.6722], ["Pu", "2d", 0, 0.5, 0.5], ["O", "4i", 0.2973, 0, 0.2132], ["O", "8j", 0.0803, 0.2534, 0.352]], "relaxed_in": "r²SCAN", "starting_structure": "a calculated one from the Alexandria database"}, "values": {"electron_mass_mₑ": 12, "electron_masses_by_direction_mₑ": {"along c": 8.2, "along b": 11, "normal to the bc plane": 24}, "electron_density_of_states_mass_mₑ": 11, "effective_density_of_conduction_states_at_300_K_per_cm3": 8.7e+20, "conduction_bottom_at": "zone-boundary point k = (0.5, 0.5, 0)", "distance_to_the_next_conduction_band_of_its_spin_eV": 0.0, "distance_to_the_conduction_bottom_of_the_other_spin_eV": 0.58, "hole_mass_mₑ": 4.5, "hole_masses_by_direction_mₑ": {"along b": 2.1, "along a": 5.7, "normal to the ab plane": "over 50"}, "hole_density_of_states_mass_mₑ": 3.8, "effective_density_of_valence_states_at_300_K_per_cm3": 1.9e+20, "valence_top_at": "Γ", "distance_to_the_next_valence_band_of_its_spin_eV": 0.59, "distance_to_the_valence_top_of_the_other_spin_eV": 0.76}, "ground_state": {"method": "r²SCAN", "program": "dft", "energy_above_hull_meV_per_atom": 61, "magnetic_order": "ferromagnetic", "kind_of_order_is_decided_in_this_method": false}, "notes_on_the_results": {"notes": ["Holes, whose edge lies at Γ: 2.09 mₑ along b, 5.74 along a and 80 normal to the ab plane, with a harmonic mean of 4.51. Their density-of-states mass, that of one band with both spins which would hold as many carriers as all their valleys do, is 3.85 mₑ. At the edge's own wavevector, the next band of its spin lies 0.79 eV lower. Among the states within 0.1 eV of the edge, that vertical distance falls to about 0.59 eV. The other spin's edge lies about 0.76 eV lower.", "HSE06 puts the valence top at zone-boundary point k = (0.5, 0.5, −0.5), so the holes' masses may differ from these.", "The gap of these bands, 1.12 eV, is well under HSE06's, 2.66, so their edges may be other states than the real ones, or have other shapes.", "The remaining notes are on the crystal's structure and ground state.", "The ground state's moments on plutonium are the spins alone, without the orbital moments that spin–orbit coupling brings. The real moments on plutonium, and their order, may be quite different, or they may vanish.", "The magnetic order is undecided, since the lowest states are too close to rank with confidence.", "The gap depends on the order: in r²SCAN and on the same k-points, another state, with opposed spins and no net moment, has a gap that is 0.12 eV wider."], "on_the_method": {"known_error": "We have no test on magnets or on bands as narrow as its electrons' and holes', whose masses depend strongly on the functional, and whose real carriers often hop as small polarons."}}, "run_times": {"this_property": ["r²SCAN single point with band energies, 6 runs (10 atoms, 6×6×6 k-mesh, spin-polarised): from 24 s (bands at 86 k-points) to 57 s (bands at 300 k-points) on 16 vCPUs (Intel Xeon), summing to 4.1 min.", "BoltzTraP2, band interpolation and Boltzmann transport (10 atoms, 3 bands, 432 irreducible k-points): 8 s on 4 vCPUs (Intel Xeon).", "Together these used 66 vCPU-minutes."]}}